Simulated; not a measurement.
{"formula": "C10H18CoN2O8", "space_group": "P2_1/c", "property": "electric field gradients and quadrupole couplings", "method": {"name": "r²SCAN+rVV10", "program": "dft", "known_error": "In our tests on 74 crystals, none a known magnet or with a U, 83 quadrupole couplings lay typically 10% from the measured ones, but small ones can be far off, and in four salts with nearly degenerate d orbitals Fe's Mössbauer splittings were mostly 1.6 to 3 times too large."}, "notes": ["The gradients are for atoms at rest. Vzz is the tensor's principal value of largest size. A coupling is the size of eQVzz/h, for the isotope's tabulated quadrupole moment Q (Stone, IAEA, INDC(NDS)-0833, 2021). A site's number counts its element's sites in the structure's order.", "The gradients are those of the magnetic state, whose order, uneven filling of the orbitals or slight distortion can give a site a gradient or an asymmetry that the structure's symmetry forbids. Where it makes a site's atoms differ, the largest is given. An NQR line leaves out the hyperfine field of that order, which would split it.", "Our tests had no ²H, and no ¹⁴N in a molecule. Where water or a CH₃, NH₃ or NH₄ group turns, a measured coupling is an average, and can be far smaller.", "The remaining notes are on the crystal's structure and ground state.", "Without a U, the gap in r²SCAN+rVV10 of a compound with moments on an open d shell can be several times too narrow.", "r²SCAN+rVV10 can choose the wrong magnetic order, or give one to a crystal that really has none."], "caution": "The crystal's structure or ground state is in some doubt; see the notes after the results.", "structure": {"cell": {"a": 8.293, "b": 11.827, "c": 7.879, "beta": 115.02}, "sites": [["N", "4e", 0.4243, 0.2163, 0.0242], ["H", "4e", 0.1181, 0.707, 0.5518], ["H", "4e", 0.1244, 0.6602, 0.7438], ["H", "4e", 0.1573, 0.2407, -0.065], ["H", "4e", 0.3249, 0.1244, 0.4153], ["H", "4e", 0.3128, 0.6835, 0.29], ["H", "4e", 0.3751, 0.6272, 0.5168], ["H", "4e", 0.4547, 0.5627, 0.3634], ["H", "4e", 0.47, 0.6613, 0.0904], ["H", "4e", 0.5285, 0.123, 0.6256], ["Co", "2a", 0, 0, 0], ["C", "4e", 0.007, 0.0354, 0.3823], ["C", "4e", 0.0352, 0.578, 0.9662], ["C", "4e", 0.2632, 0.177, -0.0103], ["C", "4e", 0.4205, 0.6428, 0.4075], ["C", "4e", 0.4526, 0.1657, 0.4923], ["O", "4e", 0.0168, 0.0808, 0.2437], ["O", "4e", 0.079, 0.6722, 0.9261], ["O", "4e", 0.1468, 0.6396, 0.6335], ["O", "4e", 0.233, 0.0767, 0.0146]], "relaxed_in": "r²SCAN+rVV10", "starting_structure": "a measured one from the Crystallography Open Database"}, "values": {"sites": {"N": {"Vzz_1e21_V_per_m2": -7.24, "asymmetry": 0.09, "isotope": "14N", "quadrupole_coupling_size_MHz": 3.58, "highest_NQR_line_MHz": 2.77}, "H1": {"Vzz_1e21_V_per_m2": 3.1, "asymmetry": 0.11, "isotope": "2H", "quadrupole_coupling_size_MHz": 0.215, "highest_NQR_line_MHz": 0.167}, "H2": {"Vzz_1e21_V_per_m2": 2.86, "asymmetry": 0.13, "isotope": "2H", "quadrupole_coupling_size_MHz": 0.198, "highest_NQR_line_MHz": 0.155}, "H3": {"Vzz_1e21_V_per_m2": 2.54, "asymmetry": 0.09, "isotope": "2H", "quadrupole_coupling_size_MHz": 0.176, "highest_NQR_line_MHz": 0.136}, "H4": {"Vzz_1e21_V_per_m2": 2.69, "asymmetry": 0.08, "isotope": "2H", "quadrupole_coupling_size_MHz": 0.186, "highest_NQR_line_MHz": 0.144}, "H5": {"Vzz_1e21_V_per_m2": 2.76, "asymmetry": 0.07, "isotope": "2H", "quadrupole_coupling_size_MHz": 0.191, "highest_NQR_line_MHz": 0.146}, "H6": {"Vzz_1e21_V_per_m2": 2.67, "asymmetry": 0.07, "isotope": "2H", "quadrupole_coupling_size_MHz": 0.185, "highest_NQR_line_MHz": 0.141}, "H7": {"Vzz_1e21_V_per_m2": 2.8, "asymmetry": 0.05, "isotope": "2H", "quadrupole_coupling_size_MHz": 0.194, "highest_NQR_line_MHz": 0.148}, "H8": {"Vzz_1e21_V_per_m2": 2.75, "asymmetry": 0.08, "isotope": "2H", "quadrupole_coupling_size_MHz": 0.19, "highest_NQR_line_MHz": 0.147}, "H9": {"Vzz_1e21_V_per_m2": 2.67, "asymmetry": 0.08, "isotope": "2H", "quadrupole_coupling_size_MHz": 0.185, "highest_NQR_line_MHz": 0.142}, "Co": {"Vzz_1e21_V_per_m2": 11.1, "asymmetry": 0.63, "Vzz_axis": "at 60° to its shortest bond (to O)", "isotope": "59Co", "quadrupole_coupling_size_MHz": 112, "highest_NQR_line_MHz": 23.1}, "C1": {"Vzz_1e21_V_per_m2": 3.3, "asymmetry": 0.48}, "C2": {"Vzz_1e21_V_per_m2": 3.48, "asymmetry": 0.52}, "C3": {"Vzz_1e21_V_per_m2": 3.41, "asymmetry": 0.61}, "C4": {"Vzz_1e21_V_per_m2": 3.41, "asymmetry": 0.08}, "C5": {"Vzz_1e21_V_per_m2": 3.39, "asymmetry": 0.14}, "O1": {"Vzz_1e21_V_per_m2": -11.9, "asymmetry": 0.72, "isotope": "17O", "quadrupole_coupling_size_MHz": 7.36, "highest_NQR_line_MHz": 2.04}, "O2": {"Vzz_1e21_V_per_m2": -11.3, "asymmetry": 0.77, "isotope": "17O", "quadrupole_coupling_size_MHz": 6.98, "highest_NQR_line_MHz": 1.92}, "O3": {"Vzz_1e21_V_per_m2": -11.4, "asymmetry": 0.8, "isotope": "17O", "quadrupole_coupling_size_MHz": 7.07, "highest_NQR_line_MHz": 1.93}, "O4": {"Vzz_1e21_V_per_m2": -12.4, "asymmetry": 0.68, "isotope": "17O", "quadrupole_coupling_size_MHz": 7.68, "highest_NQR_line_MHz": 2.14}}}, "ground_state": {"method": "r²SCAN+rVV10", "program": "dft", "energy_above_hull_meV_per_atom": 185, "magnetic_order": "ferromagnetic", "kind_of_order_is_decided_in_this_method": false}, "notes_on_the_results": {"notes": ["By Löwdin's projections, Co's d orbitals hold 7.25 electrons, and dxy + dx²−y² − (dxz + dyz)/2 − dz² is +0.38, with z along the axis of Vzz. These counts move charge from anions to cations, so they compare only between sites with like neighbours, and to about 0.03 electron. A positive imbalance makes Vzz more positive, but uneven p orbitals, which aren't counted, often outweigh it.", "The remaining notes are on the crystal's structure and ground state.", "The crystal's relaxation moved far from the starting structure.", "Its volume ends 6% smaller than in the measured structure from which it began. The calculation leaves out thermal and zero-point expansion.", "The magnetic order is undecided, since the lowest states are too close to rank with confidence. The spins lie 7.1 Å or more apart and hardly couple, so they would be paramagnetic at all but the lowest temperatures."]}, "run_times": {"this_property": ["r²SCAN+rVV10 single point with electric field gradients, with its SCF unconverged, 2 runs (78 atoms, 60 k-points, spin-polarised): 7.0 to 16 min each on 16 vCPUs (AMD EPYC).", "r²SCAN+rVV10 single point with electric field gradients (78 atoms, 60 k-points, spin-polarised): 6.9 min on 32 vCPUs (AMD EPYC).", "r²SCAN+rVV10 single point, with its SCF unconverged (78 atoms, 60 k-points, spin-polarised): 8.3 min on 16 vCPUs (AMD EPYC).", "r²SCAN+rVV10 single point (78 atoms, 60 k-points, spin-polarised): 6.0 min on 32 vCPUs (AMD EPYC).", "Together these used 15 vCPU-hours."]}}